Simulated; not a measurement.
{"material": "bilayer As₂PO₅(OH)", "family": "bilayers of layered halides, oxides and other crystals", "design": {"layer": "As2PO5(OH)"}, "joint": "bilayer As₂PO₅(OH)", "method": "Two layers in vacuum, at 0 K, with their atoms and lattice relaxed in r²SCAN+rVV10 (PAW, 500 eV, and 700 eV for the lattice). They are also pressed up to 1.2 Å closer and relaxed again, and the lower minimum is kept. Stiffnesses are those between the layers' centres of mass, with each plane of atoms free to move as a whole, and that for shear is the mean of two directions. The parted layers keep the joint's lattice. Where a crystal has two unlike gaps that alternate, only one is calculated. Band gaps are found on a k-mesh, where any spin–orbit shift is r²SCAN's, and any shift to HSE06 is interpolated from a mesh that may be coarser. Energies and forces have no spin–orbit coupling or dipole correction. No other stacking, magnetic order or charge-density wave is sought.", "check_against_measurements": {"summary": "The gap was compared with those of 43 bulk crystals (Crystallography Open Database), 36 of them with halogens outermost. On the 40 that gave a value it was 0.02 Å too wide on average, and 0.11 Å off in a change between two of them, against 1.0 Å for predicting none. Only three had gaps under 2 Å, which came out about 0.16 Å too narrow, and without them the error is 0.09 Å against 0.46. All but one had at most 8 atoms in a layer's cell, as only half of the list does. The comparison leaves out hydroxides, which are unchecked, and five layers with pnictogens outermost that had been compared earlier, one of which was 1.1 Å wider than its bulk crystal. The stiffnesses were compared with 13 crystals' each, nearly all from a bulk crystal's elastic constants or vibrations, which needn't be a bilayer's. A change in the shear stiffness was off by a factor of 2.3, against 2.7 for predicting none, and one in the normal stiffness by a factor of 2.6, which is no better than predicting none. Without that same pnictogen the factors are 1.5 and 1.9. The work of separation is unchecked.", "properties": {"gap between the layers": {"bar": "met", "least_change_taken_as_resolved": "0.35 Å"}}, "failed": {"normal stiffness": "an error in a change of 0.96 in the logarithm, against a bar of 0.25 and 0.88 for predicting no change"}}, "start": "The layers began as they lie in a library's structure of the crystal, in space group 14, which a learned potential had relaxed. Their gap began at 1.83 Å. Once relaxed, they were pressed 1.2 Å closer and relaxed again, which led to the same energy, within 0.002 J/m².", "spins": "The calculation has no spin polarisation.", "k_mesh": [11, 6], "values": {"normal_stiffness_GPa_per_nm": 44.9, "breathing_mode_per_cm": 36.0, "breathing_mode_share_of_rigid_motion": 0.99, "shear_stiffness_GPa_per_nm": 17.4, "shear_modes_per_cm": [16.1, 27.0], "gap_between_outermost_nuclei_angstrom": 1.589, "nearest_atoms": "O–O", "nearest_distance_angstrom": 2.95, "work_of_separation_J_per_m2": 0.201, "rigid_pull_angstrom_and_J_per_m2": [[-0.3595, 0.0438], [-0.1795, 0.009], [0.0005, 0.0], [0.1805, 0.0062], [0.3605, 0.0208], [0.5405, 0.0391], [0.7205, 0.0585], [0.9005, 0.0772], [1.0805, 0.0945]], "one_layer_as_it_lies_in_the_joint": {"method": "HSE06 plus r²SCAN's spin–orbit shift", "band_gap_eV": 6.04}, "bilayer": {"method": "HSE06 plus r²SCAN's spin–orbit shift", "band_gap_eV": 5.67}}, "structure_before_relaxing": {"lattice_angstrom": [[4.9526, 0.0, 0.0], [0.0, 11.1919, 0.0], [0.0, 0.0, 25.92]], "symbols": ["H", "O", "As", "O", "As", "P", "O", "P", "O", "O", "As", "O", "O", "O", "As", "O", "O", "O", "O", "H", "H", "O", "As", "O", "As", "P", "O", "P", "O", "O", "O", "As", "O", "O", "O", "O", "As", "O", "O", "H"], "positions_angstrom": [[0.726, 0.536, 9.611], [1.047, 10.79, 9.788], [0.253, 10.159, 11.296], [3.6, 9.714, 10.525], [3.383, 9.64, 8.744], [4.529, 2.067, 11.256], [4.67, 0.677, 11.97], [0.877, 7.663, 9.003], [2.354, 8.095, 8.654], [4.878, 8.649, 8.211], [2.022, 4.044, 11.515], [3.052, 2.499, 11.604], [4.803, 2.014, 9.775], [0.528, 3.053, 12.047], [0.2, 4.563, 8.963], [0.736, 6.273, 8.288], [0.603, 7.61, 10.483], [1.805, 4.119, 9.733], [4.358, 5.194, 10.47], [4.68, 6.132, 10.647], [2.528, 5.06, 15.273], [2.849, 5.998, 15.45], [2.055, 6.628, 16.957], [0.45, 7.073, 16.187], [0.233, 7.148, 14.405], [1.378, 3.529, 16.917], [1.52, 4.919, 17.632], [2.679, 9.125, 14.664], [1.727, 8.139, 13.873], [4.156, 8.693, 14.316], [1.652, 3.582, 15.437], [3.824, 1.552, 17.176], [4.854, 3.097, 17.266], [2.33, 2.543, 17.709], [2.538, 10.515, 13.95], [2.405, 9.178, 16.145], [2.002, 1.032, 14.624], [3.607, 1.477, 15.395], [1.208, 0.402, 16.132], [1.53, 10.656, 16.309]], "layer": [0, 0, 0, 0, 0, 0, 0, 0, 0, 0, 0, 0, 0, 0, 0, 0, 0, 0, 0, 0, 1, 1, 1, 1, 1, 1, 1, 1, 1, 1, 1, 1, 1, 1, 1, 1, 1, 1, 1, 1]}, "structure": {"lattice_angstrom": [[4.9, 0.0159, 0.0], [0.0462, 9.5841, 0.0], [0.0, 0.0, 25.92]], "symbols": ["H", "O", "As", "O", "As", "P", "O", "P", "O", "O", "As", "O", "O", "O", "As", "O", "O", "O", "O", "H", "H", "O", "As", "O", "As", "P", "O", "P", "O", "O", "O", "As", "O", "O", "O", "O", "As", "O", "O", "H"], "positions_angstrom": [[0.477, 1.069, 9.884], [0.998, 9.844, 10.187], [0.03, 9.02, 11.447], [3.434, 8.709, 10.509], [3.187, 9.074, 8.804], [3.889, 2.398, 11.383], [4.17, 1.095, 12.165], [0.759, 7.17, 8.751], [2.216, 7.577, 8.377], [4.719, 8.283, 8.139], [1.457, 4.287, 11.308], [2.437, 2.813, 11.784], [4.041, 2.225, 9.9], [-0.071, 3.487, 11.981], [-0.264, 4.259, 8.675], [0.483, 5.857, 7.979], [0.579, 6.997, 10.235], [1.219, 3.873, 9.611], [3.657, 5.076, 9.933], [4.118, 5.893, 10.238], [3.06, 3.714, 15.682], [3.52, 4.531, 15.987], [2.541, 5.333, 17.245], [1.058, 5.719, 16.308], [0.82, 5.305, 14.612], [1.519, 2.421, 17.168], [1.794, 3.734, 17.94], [3.288, 7.209, 14.536], [2.348, 6.104, 13.938], [4.74, 6.794, 14.136], [1.698, 2.594, 15.685], [3.991, 0.533, 17.115], [4.961, 2.031, 17.542], [2.458, 1.325, 17.781], [3.008, 8.512, 13.754], [3.136, 7.382, 16.02], [2.247, 0.571, 14.472], [3.743, 0.899, 15.41], [1.279, -0.253, 15.732], [1.8, 8.523, 16.036]], "layer": [0, 0, 0, 0, 0, 0, 0, 0, 0, 0, 0, 0, 0, 0, 0, 0, 0, 0, 0, 0, 1, 1, 1, 1, 1, 1, 1, 1, 1, 1, 1, 1, 1, 1, 1, 1, 1, 1, 1, 1]}, "run_times": ["r²SCAN+rVV10 relaxation of the lattice in the DFT code, 2 runs (40 atoms): 1,056 to 1,373 s each on 16 vCPUs (AMD EPYC).", "r²SCAN+rVV10 relaxation, 3 runs (20 to 40 atoms): 165 to 649 s each on 16 vCPUs (AMD EPYC).", "r²SCAN+rVV10 single points, 27 runs (40 atoms): 99 to 1,379 s each on 16 vCPUs (AMD EPYC, Intel Xeon).", "r²SCAN+rVV10 band edges, 4 runs (20 to 40 atoms): 14 to 124 s each on 16 vCPUs (AMD EPYC, Intel Xeon).", "r²SCAN spin–orbit band edges, 2 runs (20 to 40 atoms): 101 to 511 s each on 60 vCPUs (AMD EPYC, Intel Xeon).", "HSE06 band edges, 2 runs (20 to 40 atoms): 862 to 2,044 s each on 16 vCPUs (AMD EPYC, Intel Xeon)."]}